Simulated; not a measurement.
{"series": "HfO2 with 1 X on cation sites and 1 anion vacancy, in a cell of 32 formula units, as a (111) film at +2% strain", "what_changes": "the element X", "about": "These values are gathered from the members' own records, and the series may have further members that aren't given here. A pair of members is compared in the methods that have both. The methods disagree on it if two put it in opposite orders, each by more than any stated margin, and it's otherwise too close to tell if one is within that margin. Signs are counted likewise. A percentage is null where the mean size is within the margin. Agreement between methods doesn't show that they're right.", "quantities": [{"quantity": "the monoclinic (P2₁/c) phase's energy over that of the polar phase in the film's named orientation, in meV per formula unit"}, {"quantity": "the tetragonal (P4₂/nmc) phase's energy over that of the polar phase in the film's named orientation, in meV per formula unit"}, {"quantity": "the best-oriented polar phase's energy over that of the polar phase in the film's named orientation, in meV per formula unit"}, {"quantity": "the polar phase's gap, in eV", "methods_and_checks": ["DFT, from structures that the learned potential PET-MAD proposed. Each semilocal functional has its own relaxations, and any other method is a single point on those of r²SCAN+rVV10. A film is a bulk cell, strained from its own composition's stress-free polar phase. The gap counts a defect's level. The nearest checks against measurements follow. The HSE06 gap, against a film of Hf0.5Zr0.5O2: 6% too high on 1 value (mark 10%). This met our marks."], "agreement": {"margin": 0.03, "all methods": {"on_each_pair's_order": {"agree": 8, "disagree": 0, "too_close_to_tell": 2}}}}, {"quantity": "the barrier to uniform reversal by the tetragonal structure, in meV per formula unit"}, {"quantity": "the barrier to uniform reversal across the cation planes, in meV per formula unit"}, {"quantity": "the barrier on the lowest free path found, in meV per formula unit"}, {"quantity": "the polarisation that reverses by the tetragonal structure, in μC/cm²", "methods_and_checks": ["DFT, from structures that the learned potential PET-MAD proposed. Each semilocal functional has its own relaxations, and any other method is a single point on those of r²SCAN+rVV10. A film is a bulk cell, strained from its own composition's stress-free polar phase. The nearest checks against measurements follow, for r²SCAN+rVV10. The polarisation by the tetragonal route, against spontaneous ones inferred from Y-doped HfO2 films: 12% off on 3 values (mark 20%). This met our marks. That polarisation, against √3 times the remanent one of (111) HfO2 films with Ce, Y or Zr: 2.1 times as large on 5 values (mark 20%); the changes are 46% off; 2 of 2 go the right way. This missed our marks. A remanent value counts only the part of a film that is polar and switches."], "agreement": {"margin": 0.3, "all methods": {"on_each_pair's_order": {"agree": 7, "disagree": 0, "too_close_to_tell": 3}}}}, {"quantity": "the polarisation that reverses across the cation planes, in μC/cm²", "methods_and_checks": ["DFT, from structures that the learned potential PET-MAD proposed. Each semilocal functional has its own relaxations, and any other method is a single point on those of r²SCAN+rVV10. A film is a bulk cell, strained from its own composition's stress-free polar phase. The nearest checks against measurements follow, for r²SCAN+rVV10. The polarisation by the tetragonal route, against spontaneous ones inferred from Y-doped HfO2 films: 12% off on 3 values (mark 20%). This met our marks. That polarisation, against √3 times the remanent one of (111) HfO2 films with Ce, Y or Zr: 2.1 times as large on 5 values (mark 20%); the changes are 46% off; 2 of 2 go the right way. This missed our marks. A remanent value counts only the part of a film that is polar and switches."], "agreement": {"margin": 0.3, "all methods": {"on_each_pair's_order": {"agree": 8, "disagree": 0, "too_close_to_tell": 2}}}}]}